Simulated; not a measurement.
{"material": "amorphous Hf₆₀Si₂₁Al₁₉ oxide", "family": "amorphous high-κ oxides", "design": {"base": "Hf", "second": "Al", "second_percent": 19, "third": "Si", "third_percent": 21, "fourth": null, "fourth_percent": 0, "nitrogen": 0}, "nominal_atomic_percent": {"Al": 6.54, "Hf": 20.65, "O": 65.58, "Si": 7.23}, "method": "One cell of this glass, which learned potentials quenched from the melt and DFT then relaxed. One cell's values scatter about the glass's. Springs kept the hot anions from pairing. So fast a quench leaves more disorder than a real glass has, and the composition may really crystallise or unmix. VASP then calculated the cells in r²SCAN+rVV10 at one k-point, without spin. A cell counts as relaxed if no force is over 0.15 eV/Å. A learned potential proposes how the ions follow a strain or a field, and directions in which it slides are pinned. That can leave one cell's modulus a fifth too high. The moduli are Voigt's averages, an upper bound. Neighbours are counted within 1.32 times the cation's usual distance to its three nearest anions, and their means are over the cations. The mean bond length averages each kind of bond's median. The formation energy is from the elements' crystals and molecules, whose runs had their own cutoff and k-meshes, with no correction. The electrons' responses are plain r²SCAN's. The spectrum is of independent electrons on a finer mesh, with the empty bands raised by HSE06's shift. Tauc's line is fitted where α is 30,000 to 200,000 per cm, and no gap is given where it ends well below the cells' lowest transitions. The index is at 633 nm, from ε∞ in a finite field, with that spectrum's dispersion.", "check_against_measurements": {"summary": "Against measurements on dense films and bulk glasses of oxides and oxynitrides, this method's mean error, and its root-mean-square error in a change, were: density 1% low and 5% (45 cases); Young's modulus 18% low and 21% (29 cases); index 1% high and 3% (34 cases); dielectric constant κ 3% low and 37% (76 cases); Tauc gap 13% low and 23% (31 cases, and 1 with no value). Over amorphous materials of all sorts, they were 1% high and 2% for 50 bond lengths, and 1% high and 13% for 53 coordination numbers. No formation energy or thermal conductivity was compared.", "properties": {"density": {"bar": "met", "least_change_taken_as_resolved": "12%"}, "Young's modulus": {"bar": "missed, with an error in a change of 21% (23% among films), against a bar of 11% and 64% for predicting no change", "least_change_taken_as_resolved": "26%"}, "refractive index": {"bar": "missed, with an error in a change of 4.1% among films, against a bar of 3.5% and 19% for predicting no change", "least_change_taken_as_resolved": "7%"}, "dielectric constant κ": {"bar": "missed, with an error in a change of 37% (45% among films), against a bar of 15% and 90% for predicting no change", "least_change_taken_as_resolved": "57%"}, "Tauc gap": {"bar": "missed, with an error in a change of 23%, against a bar of 9% and 39% for predicting no change", "least_change_taken_as_resolved": "26%"}, "mean bond length": {"bar": "missed, with an error in a change of 2.7% among films, against a bar of 2% and 22% for predicting no change", "least_change_taken_as_resolved": "4%"}, "mean coordination number": {"bar": "missed, with an error in a change of 13% (15% among films), against a bar of 10% and 69% for predicting no change", "least_change_taken_as_resolved": "17%"}}}, "atoms_in_the_cell": {"Al": 6, "Hf": 21, "O": 67, "Si": 8}, "density_g_per_cm3": 7.053, "youngs_modulus_gpa": 127.95, "mean_coordination": 5.4, "mean_bond_length_angstrom": 1.988, "formation_energy_ev_per_atom": -3.458, "static_dielectric_constant": 13.64, "refractive_index": 1.915, "tauc_gap_ev": 5.757, "bulk_modulus_gpa": 99.07, "shear_modulus_gpa": 49.796, "electronic_dielectric_constant": 3.58, "hse06_gap_between_levels_at_gamma_ev": 5.313, "failures": [], "structure_from_the_learned_potential": {"cubic_cell_side_angstrom": 10.734, "positions_angstrom": {"Al": [[5.354, 1.16, 1.115], [6.288, 3.75, 10.124], [10.146, 7.399, 2.681], [3.418, 4.973, 2.707], [4.256, 5.094, 8.312], [8.525, 5.192, 4.437]], "Hf": [[1.903, 1.448, 2.479], [1.289, 1.211, 8.215], [4.34, 8.519, 8.135], [2.656, 3.281, 5.691], [6.896, 9.624, 9.934], [2.91, 10.002, 0.364], [2.852, 3.388, 0.239], [4.422, 1.188, 8.57], [3.202, 0.058, 5.538], [8.759, 1.759, 8.78], [6.912, 6.833, 7.074], [8.435, 6.609, 10.326], [8.943, 1.551, 4.774], [6.962, 3.491, 6.851], [1.301, 6.971, 0.296], [6.029, 9.45, 5.221], [9.311, 9.171, 5.022], [2.731, 7.861, 3.596], [0.95, 4.327, 8.185], [4.732, 6.468, 0.334], [10.321, 3.569, 0.382]], "O": [[10.203, 0.159, 5.333], [0.986, 2.816, 6.848], [6.417, 8.909, 3.361], [6.299, 8.119, 0.735], [8.684, 6.834, 8.249], [2.68, 2.51, 9.146], [3.51, 1.37, 0.936], [1.525, 10.361, 6.788], [2.911, 5.648, 1.056], [10.508, 8.253, 6.937], [4.662, 10.282, 7.021], [4.808, 10.159, 1.569], [9.34, 4.933, 10.079], [2.505, 8.075, 7.395], [8.408, 1.417, 2.823], [9.557, 6.503, 4.043], [0.452, 6.864, 9.145], [4.51, 4.394, 9.977], [10.639, 2.729, 9.031], [6.615, 5.728, 10.409], [9.563, 8.961, 3.166], [1.126, 2.253, 0.726], [9.884, 6.934, 0.984], [9.488, 3.689, 4.558], [3.957, 9.177, 4.572], [1.35, 8.545, 4.971], [6.96, 2.522, 5.0], [2.847, 4.637, 7.357], [7.272, 4.737, 3.319], [7.659, 8.166, 5.789], [8.669, 2.228, 6.842], [1.388, 4.145, 4.443], [8.947, 2.062, 0.203], [8.86, 8.816, 10.068], [6.442, 8.117, 8.691], [2.534, 1.536, 4.421], [4.871, 10.019, 9.635], [1.296, 4.642, 10.256], [2.866, 3.363, 2.323], [5.78, 5.127, 7.497], [3.1, 1.568, 6.929], [7.486, 3.352, 8.86], [9.687, 10.577, 0.996], [10.573, 4.373, 2.199], [3.113, 8.025, 0.019], [5.08, 4.96, 1.983], [4.199, 6.677, 9.055], [5.241, 7.807, 6.453], [10.345, 0.152, 9.124], [7.746, 5.264, 6.01], [7.74, 10.573, 5.102], [5.673, 2.415, 2.678], [5.438, 2.027, 10.232], [5.428, 2.432, 7.466], [2.557, 0.024, 9.253], [3.192, 6.053, 4.029], [2.08, 10.231, 2.194], [7.05, 0.336, 0.86], [4.355, 7.668, 2.207], [10.632, 5.529, 7.038], [5.099, 0.682, 4.672], [7.057, 3.542, 0.94], [1.199, 7.408, 2.322], [7.462, 0.288, 8.726], [0.161, 2.031, 3.37], [0.839, 9.074, 10.697], [4.513, 3.374, 4.844]], "Si": [[1.326, 8.755, 6.57], [0.094, 3.647, 3.626], [10.259, 6.871, 7.83], [10.161, 9.806, 10.384], [6.369, 3.99, 2.28], [8.523, 0.922, 1.331], [5.539, 8.779, 2.055], [5.516, 2.201, 4.353]]}}, "structure_relaxed_by_dft": {"cubic_cell_side_angstrom": 10.702, "positions_angstrom": {"Al": [[5.343, 1.144, 1.123], [6.286, 3.739, 10.102], [10.127, 7.391, 2.66], [3.425, 4.945, 2.721], [4.235, 5.059, 8.287], [8.514, 5.204, 4.448]], "Hf": [[1.896, 1.427, 2.476], [1.286, 1.219, 8.189], [4.291, 8.497, 8.143], [2.644, 3.282, 5.684], [6.87, 9.589, 9.91], [2.917, 9.963, 0.355], [2.846, 3.381, 0.248], [4.41, 1.193, 8.553], [3.181, 0.057, 5.526], [8.737, 1.741, 8.741], [6.861, 6.817, 7.061], [8.416, 6.585, 10.28], [8.928, 1.539, 4.769], [6.948, 3.489, 6.831], [1.303, 6.919, 0.287], [6.0, 9.427, 5.233], [9.264, 9.122, 4.977], [2.728, 7.848, 3.578], [0.914, 4.339, 8.167], [4.729, 6.445, 0.33], [10.273, 3.555, 0.38]], "O": [[10.179, 0.132, 5.306], [0.97, 2.821, 6.826], [6.412, 8.857, 3.377], [6.288, 8.079, 0.738], [8.639, 6.833, 8.216], [2.684, 2.504, 9.124], [3.496, 1.343, 0.932], [1.503, 10.343, 6.774], [2.909, 5.614, 1.061], [10.449, 8.24, 6.902], [4.641, 10.256, 7.017], [4.81, 10.126, 1.588], [9.33, 4.914, 9.99], [2.464, 8.055, 7.385], [8.385, 1.429, 2.81], [9.523, 6.542, 4.055], [0.446, 6.817, 9.09], [4.506, 4.371, 9.948], [10.612, 2.718, 9.01], [6.6, 5.702, 10.348], [9.543, 8.96, 3.111], [1.116, 2.251, 0.728], [9.861, 6.894, 0.973], [9.456, 3.693, 4.551], [3.953, 9.148, 4.567], [1.344, 8.538, 4.948], [6.945, 2.523, 4.983], [2.816, 4.627, 7.346], [7.261, 4.756, 3.324], [7.618, 8.147, 5.788], [8.657, 2.214, 6.813], [1.387, 4.149, 4.424], [8.915, 2.039, 0.185], [8.836, 8.786, 10.039], [6.396, 8.085, 8.685], [2.512, 1.539, 4.415], [4.847, 10.001, 9.639], [1.286, 4.638, 10.237], [2.876, 3.333, 2.323], [5.751, 5.104, 7.468], [3.09, 1.57, 6.907], [7.469, 3.333, 8.83], [9.689, 10.55, 0.992], [10.522, 4.371, 2.189], [3.125, 7.986, 0.005], [5.076, 4.936, 1.966], [4.169, 6.639, 9.022], [5.19, 7.788, 6.458], [10.312, 0.143, 9.084], [7.731, 5.259, 6.011], [7.712, 10.546, 5.081], [5.68, 2.407, 2.657], [5.44, 2.028, 10.227], [5.4, 2.444, 7.443], [2.557, 0.015, 9.21], [3.195, 6.043, 4.029], [2.102, 10.166, 2.209], [7.038, 0.311, 0.859], [4.336, 7.643, 2.199], [10.575, 5.516, 6.971], [5.073, 0.689, 4.67], [7.098, 3.568, 0.939], [1.202, 7.368, 2.302], [7.425, 0.279, 8.685], [0.159, 2.029, 3.364], [0.852, 9.03, 10.647], [4.495, 3.381, 4.802]], "Si": [[1.297, 8.742, 6.549], [0.088, 3.645, 3.618], [10.207, 6.85, 7.781], [10.142, 9.77, 10.347], [6.383, 3.988, 2.275], [8.506, 0.909, 1.329], [5.537, 8.74, 2.066], [5.502, 2.201, 4.334]]}}, "run_times": ["melt and quench on the learned potential PET-MAD-S 1.6 (with VASP's single points, to correct its pressure), 6 runs (96 to 102 atoms): 6,783 to 8,876 s each on 4 vCPUs (AMD EPYC).", "r²SCAN+rVV10 relaxation in VASP, 6 runs (96 to 102 atoms): 219 to 592 s each on 16 vCPUs (AMD EPYC, Intel Xeon).", "r²SCAN response to a field in VASP, 4 runs (96 to 102 atoms): 709 to 2,351 s each on 16 vCPUs (AMD EPYC, Intel Xeon).", "r²SCAN+rVV10 force constants in VASP, 4 runs (96 to 102 atoms): 516 to 931 s each on 16 vCPUs (AMD EPYC, Intel Xeon).", "r²SCAN+rVV10 elastic constants in VASP, with no result: 1,104 s on 16 vCPUs (AMD EPYC).", "HSE06 levels in VASP, 4 runs (96 to 102 atoms): 161 to 242 s each on 16 vCPUs (AMD EPYC).", "r²SCAN optical spectrum in VASP, 4 runs (96 to 102 atoms): 413 to 961 s each on 16 vCPUs (AMD EPYC, Intel Xeon).", "r²SCAN+rVV10 elastic constants in VASP, 5 runs (96 to 102 atoms): 787 to 1,695 s each on 16 vCPUs (AMD EPYC, Intel Xeon)."]}